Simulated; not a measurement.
{"formula": "Ag4InGa4", "space_group": "P4_2/nmc", "property": "electric field gradients and quadrupole couplings", "method": {"name": "r²SCAN", "program": "dft", "known_error": "In our tests on 74 crystals, 83 quadrupole couplings of various elements lay typically 10% from the measured ones, and within 25% four times in five, though small ones can be far off."}, "notes": ["The gradients are for atoms at rest. Vzz is the tensor's principal value of largest size. A coupling is the size of eQVzz/h, for the isotope's tabulated quadrupole moment Q (Stone, IAEA, INDC(NDS)-0833, 2021).", "Spin–orbit coupling is left out, which can move the gradients at and beside In. In our tests it moved some heavy elements' by next to nothing, and Bi's in Bi₂Se₃ by over half."], "caution": "Some of these results are doubtful; see the notes after them.", "values": {"sites": {"Ag": {"Vzz_1e21_V_per_m2": -4.18, "asymmetry": 0.16}, "In": {"Vzz_1e21_V_per_m2": -14.0, "asymmetry": 0.0, "isotope": "115In", "quadrupole_coupling_size_MHz": 260, "highest_NQR_line_MHz": 43.4}, "Ga": {"Vzz_1e21_V_per_m2": -3.48, "asymmetry": 0.09, "Vzz_axis": "at 70° to its shortest bond (to Ga)", "isotope": "69Ga", "quadrupole_coupling_size_MHz": 14.4, "highest_NQR_line_MHz": 7.2}}}, "structure": {"origin_choice": 2, "cell": {"a": 6.107, "c": 9.047}, "sites": [["Ag", "8g", 0.25, 0.0026, 0.5204], ["In", "2a", 0.75, 0.25, 0.75], ["Ga", "8g", 0.25, 0.0326, 0.8147]], "relaxed_in": "r²SCAN", "starting_structure": "a calculated one from the Alexandria database"}, "ground_state": {"method": "r²SCAN", "program": "dft", "energy_above_hull_meV_per_atom": 69, "magnetic_order": "none"}, "notes_on_the_results": {"notes": ["At Ga, a coarser mesh of k-points changes the gradient by 9%.", "Among the atoms of Ga, Vzz lies along 4 different directions.", "By Löwdin's projections, Ga's p orbital along the axis of Vzz holds 0.87 electrons, and the two across it 0.75 each on average. These counts move charge from anions to cations, so they compare only between sites with like neighbours, and to about 0.03 electron. In our tests an imbalance of under 0.2 electron followed the gradient poorly.", "At Ag and In, a coarser mesh of k-points may change the gradient by up to a quarter, or by 0.04 × 10²¹ V/m² where it is small."]}, "run_times": {"this_property": ["r²SCAN single point with electric field gradients (18 atoms, 576 k-points): 27 s on 16 vCPUs (Intel Xeon).", "r²SCAN single point with electric field gradients (18 atoms, 256 k-points): 61 s on 4 vCPUs (Intel Xeon).", "r²SCAN single point (18 atoms, 256 k-points): 67 s on 4 vCPUs (Intel Xeon).", "Together these used 16 vCPU-minutes."]}}